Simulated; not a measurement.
{"formula": "YbZnIn", "space_group": "P6_3/mmc", "property": "relaxed structure and formation energy", "method": {"name": "r²SCAN", "program": "dft", "known_error": "On alloys and other crystals with few anions or none in our tests, it missed measured formation enthalpies by 0.05 eV per atom and volumes by 1.5% on average."}, "notes": ["A learned potential took the relaxation's first steps, and DFT finished it. No distortion of lower symmetry was looked for, except any that an order of spins or orbitals brings, so the crystal may be unstable against one.", "The values with spin–orbit coupling rest on a further run, with no atom moved. All the others leave it out.", "The hull is built from a list of measured and predicted phases of these elements, in the same method. Most of those were relaxed by a learned potential and then loosely by DFT, which in a few left the potential's cell as it was.", "The states at the Fermi level are averaged over about 0.1 eV.", "The formation energy is relative to fcc Yb, hcp Zn and tetragonal In.", "A real form can lie above another if it is made at high pressure or temperature. DFT can also misrank two forms, as r²SCAN puts rutile above anatase, and hcp Co above bcc.", "r²SCAN binds trivalent Yb too weakly, by about 0.6 eV for each Yb atom beyond its usual error, and divalent YbCl₂ by 0.4, in our tests against measurement. It also puts Yb's filled 4f levels too high, which narrows the gap of a compound of divalent Yb or closes it."], "caution": "Some of these results are doubtful; see the notes after them.", "structure": {"cell": {"a": 4.691, "c": 7.139}, "sites": [["Yb", "2a", 0, 0, 0], ["Zn", "2c", "1/3", "2/3", 0.25], ["In", "2d", "1/3", "2/3", 0.75]], "relaxed_in": "r²SCAN", "before_relaxation": {"source": "a calculated one from the Materials Project", "space_group": "P6_3/mmc", "cell": {"a": 4.755, "c": 7.188}, "sites": [["Yb", "2a", 0, 0, 0], ["Zn", "2c", "1/3", "2/3", 0.25], ["In", "2d", "1/3", "2/3", 0.75]]}}, "values": {"formation_energy_eV_per_atom": -0.479, "energy_above_hull_meV_per_atom": 13, "cohesive_energy_eV_per_atom": 2.44, "band_gap_eV": 0.0, "states_at_fermi_level_per_eV_per_atom": 0.68, "unenhanced_sommerfeld_coefficient_mJ_per_K2_per_mol_of_atoms": 1.6, "density_g_per_cm3": 8.62, "volume_Å3_per_atom": 22.67, "magnetic_order": "none", "formation_energy_with_spin_orbit_eV_per_atom": -0.489, "band_gap_with_spin_orbit_eV": 0.0, "states_at_fermi_level_with_spin_orbit_per_eV_per_atom": 1.12, "dimensions_of_bonding": 3, "is_polar": false, "nearest_neighbours_Å": {"Zn–In": 2.71, "Yb–Zn": 3.24}, "neighbours": {"Yb": "6 Zn at 3.24 Å, 6 In at 3.24 Å and 2 Yb at 3.57 Å", "Zn": "3 In at 2.71 Å and 6 Yb at 3.24 Å", "In": "3 Zn at 2.71 Å and 6 Yb at 3.24 Å"}, "lowest_mixture_of_other_formulas": [{"formula": "Yb3Zn11", "space_group": "Immm", "share_of_atoms": 0.424, "formation_energy_eV_per_atom": -0.329, "structure_is_from": "the Materials Project"}, {"formula": "YbIn", "space_group": "Pm-3m", "share_of_atoms": 0.303, "formation_energy_eV_per_atom": -0.619, "structure_is_from": "the Materials Project"}, {"formula": "YbIn2", "space_group": "P6_3/mmc", "share_of_atoms": 0.273, "formation_energy_eV_per_atom": -0.578, "structure_is_from": "the Materials Project"}], "energy_above_that_mixture_meV_per_atom": 6}, "notes_on_the_results": {"notes": ["The crystal lies 13 meV per atom above another structure of this formula, one from OQMD in space group Pnma. That structure has a formation energy of −0.492 eV per atom and 22.8 Å³ per atom, and is listed with 12 atoms in its primitive cell. On its own mesh of k-points, that structure's gap is zero in r²SCAN.", "The relaxed crystal is itself among the listed phases, one from the Materials Project, and the Materials Project or the COD lists a sample in its space group.", "No lower state came from starting with parallel or opposed spins.", "Spin–orbit coupling's change in the states at the Fermi level is so large that it may come from a sharp peak in the density of states, and is then unreliable."]}, "run_times": {"relaxation_and_ground_state": ["r²SCAN single point, 10 runs: from 10 s (6 atoms, 320 k-points, light settings) to 82 s (12 atoms, 192 k-points, spin-polarised, light settings) on 4 vCPUs (AMD EPYC), summing to 5.7 min.", "r²SCAN single point, 3 runs (12 atoms, spin-polarised, light settings): from 29 s (160 k-points) to 54 s (256 k-points) on 16 vCPUs (AMD EPYC), summing to 1.9 min.", "r²SCAN relaxation, 2 runs (6 atoms): 43 s (384 k-points, 3 steps) and 75 s (320 k-points, 6 steps) on 4 vCPUs (AMD EPYC).", "r²SCAN relaxation (6 atoms, 847 k-points, 3 steps): 15 s on 16 vCPUs (AMD EPYC).", "r²SCAN single point with band energies (6 atoms, 486 k-points, bands at 138 k-points): 36 s on 4 vCPUs (AMD EPYC).", "r²SCAN single point with density of states (6 atoms, 144 k-points, 1,152-point k-mesh for the density of states): 21 s on 4 vCPUs (AMD EPYC).", "r²SCAN+SOC single point with density of states (6 atoms, 144 k-points, 1,152-point k-mesh for the density of states): 34 s on 16 vCPUs (AMD EPYC).", "Together these used 79 vCPU-minutes."]}}